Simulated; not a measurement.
{"formula": "KBaUBr6", "space_group": "P-31c", "property": "magnetic ordering temperature, exchange couplings and magnons", "method": {"name": "r²SCAN+U (U = 1 eV on uranium) fit to collinear orders' energies, with a classical Monte Carlo", "program": "The DFT code and UppASD 6.0.2", "known_error": "Our tests had too few crystals with such spins to give its error."}, "notes": ["These values belong to the calculated collinear order, which may well not be the real one, and another order would have others.", "The couplings are from the energies of collinear orders, with the relaxed crystal held. 9 runs were made, in cells of up to 36 atoms. The k-meshes have 9 to 18 points.", "The remaining notes are on the crystal's structure and ground state.", "The ground state's moments on uranium are the spins alone, without the orbital moments that spin–orbit coupling brings. The real moments on uranium, and their order, may be quite different, or they may vanish.", "In our tests on UO₂, CeO₂ and CeF₃, the gap in r²SCAN+U was about 1 to 3 eV too narrow (against the measured gaps in Chen and Kaltsoyannis, J. Phys. Chem. C 126, 11426, 2022; Lukens et al., Chemical Science, 2023; and Itoh et al., Journal of Luminescence, 2009).", "With spin–orbit coupling a gap in r²SCAN+U is usually too narrow, so it needn't be nearer the real one than the gap without.", "r²SCAN+U can choose the wrong magnetic order, or give one to a crystal that really has none."], "caution": "Some of these results are doubtful; see the notes after them.", "values": {"curie_temperature_K": null}, "structure": {"cell": {"a": 8.055, "c": 13.403}, "sites": [["K", "2b", 0, 0, 0], ["Ba", "2c", "1/3", "2/3", 0.25], ["U", "2d", "2/3", "1/3", 0.25], ["Br", "12i", 0.0282, 0.3698, 0.6272]], "relaxed_in": "r²SCAN+U (U = 1 eV on uranium)", "starting_structure": "a calculated one from the Alexandria database"}, "ground_state": {"method": "r²SCAN+U", "program": "dft", "energy_above_hull_meV_per_atom": 56, "magnetic_order": "ferromagnetic", "kind_of_order_is_decided_in_this_method": false}, "notes_on_the_results": {"notes": ["Because of the f moments of U, none of the figures below is given as a value.", "They are fitted to E = −Σ J e·e over pairs of unit vectors, so a positive J favours parallel spins. There are 2 couplings, out to 8.2 Å, which take in those of longer bonds. The fit misses the energies by 0.00 meV per spin, where those energies span 0.02 meV per spin. The spins are U 3.0 μB, by the orders' net moments. Spin–orbit coupling is left out, and the functional describes the f moments of U badly, so what follows may be far from the truth.", "No coupling reaches 0.01 meV, so its spins are as good as free, and there are no values.", "The remaining notes are on the crystal's structure and ground state.", "The magnetic order is undecided, since the lowest states are too close to rank with confidence. The spins lie 8.1 Å or more apart and hardly couple, so they would be paramagnetic at all but the lowest temperatures."]}, "run_times": {"this_property": ["r²SCAN+U single point, 2 runs (18 atoms, 18 k-points, spin-polarised): 94 s to 1.9 min each on 4 vCPUs (Intel Xeon).", "r²SCAN+U single point, 7 runs (36 atoms, spin-polarised): from 39 s to 1.9 min (both of those: 9 k-points) on 16 vCPUs (Intel Xeon), summing to 8.9 min.", "Together these used 2.6 vCPU-hours."]}}